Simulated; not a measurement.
{"formula": "ErOBr", "space_group": "P4/nmm", "property": "effective masses", "method": {"name": "r²SCAN+rVV10 without spin–orbit coupling or phonons, as the bare bands' conductivity masses, averaged over each edge's carriers at 300 K", "program": "Our DFT code and BoltzTraP2 26.3.1", "known_error": "We have no test with 4f electrons in the core, and in our tests against HSE06 with spin–orbit coupling, r²SCAN's mean masses were 8% off for the electrons of 12 semiconductors and 13% off for the holes of nine, which were mostly too light."}, "notes": ["A carrier's mass is the harmonic mean over directions.", "The distance to the next band is the least at one k-point, among the states within 0.1 eV of the edge.", "Real 4f levels, which are left out, can lie within the gap, and then take the place of a band edge.", "The remaining notes are on the crystal's structure and ground state.", "Er is calculated as trivalent, with its 4f electrons held in the core, so their moment and levels are left out. Its PAW file is pslibrary's, regenerated with an added f projector that was set by agreement with VASP.", "The gap in r²SCAN+rVV10 is usually too narrow, but the 4f levels that are left out, above all Pr's and Tb's, can really lie inside a wide gap, and make the real one narrower still."], "structure": {"origin_choice": 2, "cell": {"a": 3.774, "c": 8.254}, "sites": [["Er", "2c", 0.25, 0.25, 0.1348], ["O", "2a", 0.75, 0.25, 0], ["Br", "2c", 0.25, 0.25, 0.668]], "relaxed_in": "r²SCAN+rVV10", "starting_structure": "a calculated one from the Materials Project"}, "values": {"electron_mass_mₑ": 0.55, "electron_masses_by_direction_mₑ": {"in the ab plane": 0.44, "along c": 1.2}, "electron_density_of_states_mass_mₑ": 0.61, "effective_density_of_conduction_states_at_300_K_per_cm3": 1.2e+19, "conduction_bottom_at": "Γ", "distance_to_the_next_conduction_band_eV": 0.34, "hole_mass_mₑ": 1.6, "hole_masses_by_direction_mₑ": {"in the ab plane": 2.2, "along c": 1.1}, "hole_density_of_states_mass_mₑ": 1.7, "effective_density_of_valence_states_at_300_K_per_cm3": 5.7e+19, "valence_top_at": "Γ", "distance_to_the_next_valence_band_eV": 0.03}, "ground_state": {"method": "r²SCAN+rVV10", "program": "our DFT code", "energy_above_hull_meV_per_atom": 0, "magnetic_order_without_4f_moments": "none"}, "run_times": {"this_property": ["Our DFT code, r²SCAN+rVV10 single point with band energies, 4 runs (6 atoms, 72 k-points): from 8 s (bands at 35 k-points) to 20 s (bands at 164 k-points) on 4 vCPUs (Intel Xeon), summing to 51 s.", "Our DFT code, r²SCAN+rVV10 single point with band energies, 2 runs (6 atoms, 72 k-points, bands at 320 k-points): 6 to 7 s each on 16 vCPUs (Intel Xeon).", "BoltzTraP2, band interpolation and Boltzmann transport (6 atoms, 5 bands, 354 irreducible k-points): 25 s on 4 vCPUs (AMD EPYC).", "Together these used 8.5 vCPU-minutes."]}}